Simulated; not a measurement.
{"formula": "PbBPO5", "space_group": "P3_121", "property": "effective masses", "method": {"name": "r²SCAN without spin–orbit coupling or phonons, as the bare bands' conductivity masses, averaged over each edge's carriers at 300 K", "program": "The DFT code and BoltzTraP2 26.3.1", "known_error": "Without spin–orbit coupling, masses in compounds of Tl, Pb, Bi, Po or At can be far off, and in our tests on two lead chalcogenides were about four times the measured ones or more."}, "notes": ["A carrier's mass is the harmonic mean over directions.", "The distance to the next band is the least at one k-point, among the states within 0.1 eV of the edge.", "Spin–orbit coupling on its heavy atoms can change the masses markedly.", "Coordinates of k are in the reciprocal axes of the conventional cell.", "The remaining notes are on the crystal's structure and ground state.", "The gap in r²SCAN is typically 20 to 30% too narrow, by our tests.", "With spin–orbit coupling a gap in r²SCAN is usually too narrow, so it needn't be nearer the real one than the gap without."], "values": {"electron_mass_mₑ": 0.85, "electron_masses_by_direction_mₑ": {"in the ab plane": 0.92, "along c": 0.75}, "electron_density_of_states_mass_mₑ": 1.8, "effective_density_of_conduction_states_at_300_K_per_cm3": 5.8e+19, "conduction_bottom_at": "L", "distance_to_the_next_conduction_band_eV": 0.33, "hole_mass_mₑ": 2.2, "hole_masses_by_direction_mₑ": {"in the ab plane": 23, "along c": 0.79}, "hole_density_of_states_mass_mₑ": 7.8, "effective_density_of_valence_states_at_300_K_per_cm3": 5.5e+20, "valence_top_at": "near k = (0.14, 0.14, 0)", "distance_to_the_next_valence_band_eV": 0.15}, "structure": {"cell": {"a": 6.929, "c": 6.875}, "sites": [["Pb", "3a", 0.3897, 0, "1/3"], ["B", "3a", 0.902, 0, "1/3"], ["P", "3b", 0.4009, 0, "5/6"], ["O", "3b", 0.9564, 0, "5/6"], ["O", "6c", 0.1381, 0.5824, 0.3102], ["O", "6c", 0.1473, 0.3328, 0.0396]], "relaxed_in": "r²SCAN", "starting_structure": "a calculated one from the Materials Project"}, "ground_state": {"method": "r²SCAN", "program": "dft", "energy_above_hull_meV_per_atom": 0, "magnetic_order": "none"}, "run_times": {"this_property": ["r²SCAN single point with band energies, 5 runs (24 atoms, 48 k-points): from 11 s (bands at 27 k-points) to 46 s (bands at 258 k-points) on 16 vCPUs (AMD EPYC), summing to 2.6 min.", "r²SCAN single point with band energies, 2 runs (24 atoms, 48 k-points): 14 s (bands at 1 k-point) and 31 s (bands at 20 k-points) on 4 vCPUs (AMD EPYC).", "BoltzTraP2, band interpolation and Boltzmann transport (24 atoms, 7 bands, 440 irreducible k-points): 11 s on 4 vCPUs (Intel Xeon).", "Together these used 46 vCPU-minutes."]}}